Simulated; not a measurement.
{"step": "Rh(acac)(CO)2* → Rh(CO)2* + acac*", "abbreviations": {"acac": "acetylacetonate, C5H7O2"}, "face": "RhAl(110)", "about": "Part of a network of reactions for the thermal atomic layer deposition of RhAl on itself. The slab was cut from the crystal at rev-vdW-DF2's lattice (a = 2.990 Å), and is 6.4 Å thick, with its lowest 50% of atoms held and Al and Rh outermost. In rev-vdW-DF2 it had the lowest surface energy of 8 endings of 5 low-index faces that aren't polar, each in its smallest cell, at chemical potentials midway between those of the film's equilibria with its two neighbouring solids. In rev-vdW-DF2's tests of this slab with Cl, CO and an adatom, a finer k-mesh than the energies' moved an energy of adsorption by up to 0.04 eV (2.3%), a wider cell (where the site was the same) by 0.009 eV (0.5%), and more held layers by 0.06 eV (3.7%), where the percentages are of those energies' mean size.", "method": "Plane-wave PAW DFT in our DFT code. rev-vdW-DF2 made the structures and vibrations, from starts that learned potentials proposed, and r²SCAN+rVV10, optB88-vdW and RPBE are single points on those structures. optB88-vdW is close kin to rev-vdW-DF2, so their agreement shows little, and RPBE has no dispersion, so it binds large fragments too weakly. A star marks what is adsorbed. Each fragment is alone in its cell on a clean face, where a film that grows is crowded and rough. Energies are electronic, with no zero-point energy unless they say so. The slab is Al56Rh56, with its lowest 56 atoms held, in a cell of 1.77 nm² by 25 Å, with a dipole correction. Its k-mesh is 2×2 shifted for structures and 2×2 shifted for energies, which are extrapolated from a Gaussian smearing of 0.2 eV. Each energy had a search for lower electronic states. rev-vdW-DF2's also tested for a magnet, and the other methods have spin only where it found one. Wavenumbers are with the slab held still, so by the reduced mass the stretch of a bond to one of its atoms is too low, by up to about half where that atom is much the lighter. Reactants and products are each at their lowest found, and apart, from runs that aren't among those timed here. For a metal complex that any cycle doses, a whole silane, H2, O2, O3 and N2O, that is only among the forms in which it lands from the gas. Free molecules and solids were relaxed in rev-vdW-DF2 too, in cells and meshes of their own, and each method has one cutoff for them and the slab. Atoms count as bonded within 1.22 times the sum of their covalent radii plus 0.1 Å, and hollows of different stacking aren't told apart.", "search": "The learned potential PET-MAD began 32 scans, and refined the lowest, which it also tried at 24 other places. Another learned potential climbed from 32 copies of the lowest tops. DFT tried 3 of the lowest paths, and a lower one may exist. Moves between sites and conformers are taken to be faster than the step. One calculator jumped between all these structures, which is the likely cause of any warning on its trajectory's energy.", "known_errors": ["Against 15 barriers of small molecules on Ru, Rh, Ir and NiAl, derived from measurements (three are those of functionals that match molecular beams, one of them RPBE), the mean absolute error was 0.41 eV (46% of the mean size) in rev-vdW-DF2, 0.50 (55%) in r²SCAN+rVV10, 0.35 (39%) in optB88-vdW and 0.16 (18%) in RPBE. On average rev-vdW-DF2 put the 7 from the gas 0.56 eV (77%) too low, the 5 splittings on the surface 0.29 eV (31%) too low and the 3 recombinations 0.28 eV (22%) too high. In rev-vdW-DF2, 29 differences between them of over 0.2 eV (0.87 on average) were 58% off, and 86% had the right sign. So rev-vdW-DF2 missed our pass mark (0.2 eV and 25%, with differences under 50% off and 85% right in sign). RPBE met it. Trends between faces are barely tested. No measured case had a halogen, a precursor or a large ligand, or was on Mo or a silicide.", "In all 26 whole reactions that were checked against tabulated enthalpies (of metal halides, carbonyls and RuO₄), all four methods put the way from the gaseous precursor to the film too far uphill, by a mean 1.6 to 1.9 eV a molecule (47% to 57% of the mean size). Their spread doesn't show this error, and how it's shared among the steps is unknown.", "A random 162 steps were searched again on PET-MAD alone, about three times as hard and from another seed. In rev-vdW-DF2 its top was over 0.1 eV lower (about 14% of a typical barrier) in 24, and that much higher in 11. Only 10 of the lower ones were converged saddles that lead to the products, and those were at most 0.5 eV lower.", "As a test of the program alone, VASP made r²SCAN+rVV10 single points on the same structures for 1099 steps of smaller fragments without spin. Its barriers differed from our DFT code's by a mean 0.004 eV (0.6% of their mean size), and by at most 0.03."], "outcome": "The top is a saddle that was converged on DFT's forces, with a negative curvature along its mode. DFT relaxations from its two sides gave the structures before and after it. Those could stop at 0.05 eV/Å, so either may be a shelf and no true minimum.", "top_above_the_reactants_eV": {"rev-vdW-DF2": 0.41, "r²SCAN+rVV10": 0.47, "optB88-vdW": 0.24, "RPBE": 0.15, "range": "0.32 eV, 101% of their mean size (0.23 eV without RPBE)"}, "top_above_the_free_molecule_eV": {"rev-vdW-DF2": -2.36, "r²SCAN+rVV10": -2.74, "optB88-vdW": -2.45, "RPBE": -0.21, "range": "2.53 eV, 130% of their mean size (0.38 eV without RPBE)", "signs": "agree"}, "reaction_energy_eV": {"rev-vdW-DF2": -0.73, "r²SCAN+rVV10": -0.65, "optB88-vdW": -0.74, "RPBE": -0.79, "range": "0.14 eV, 19% of their mean size (0.09 eV without RPBE)", "signs": "agree"}, "rates": {"about": "By transition-state theory, at kT/h over the highest in free energy of the top and the two sides, with no tunnelling, diffusion or count of equivalent paths. Where two fragments meet, a constant is per site, and is to be multiplied by both coverages. The adsorbate's atoms vibrate harmonically on a rigid slab, with imaginary modes and those under 50 cm⁻¹ raised to that, which understates the entropy of what is loosely bound.", "°C": [200, 300, 400], "forward": {"rev-vdW-DF2_zero_point_change_to_the_top_eV": 0.0, "rev-vdW-DF2_prefactor_over_the_top_at_300_°C_per_s": "1.1e+14", "log10_rate_constant_per_s": {"rev-vdW-DF2": [9.5, 10.4, 11.0], "r²SCAN+rVV10": [8.9, 9.9, 10.6], "optB88-vdW": [11.4, 11.9, 12.3], "RPBE": [12.3, 12.7, 12.9], "range": [3.4, 2.8, 2.3], "range_without_RPBE": [2.5, 2.0, 1.7]}}, "backward": {"rev-vdW-DF2_zero_point_change_to_the_top_eV": 0.02, "rev-vdW-DF2_prefactor_over_the_top_at_300_°C_per_s": "4.0e+13", "log10_rate_constant_per_s": {"rev-vdW-DF2": [1.2, 3.4, 4.9], "r²SCAN+rVV10": [1.4, 3.6, 5.1], "optB88-vdW": [2.9, 4.8, 6.1], "RPBE": [3.2, 5.1, 6.4], "range": [2.0, 1.7, 1.5], "range_without_RPBE": [1.7, 1.4, 1.2]}}, "from_the_gas": {"about": "Of an ideal gas that is trapped at every collision, and then either leaves or takes this step, on 15 sites a nm².", "collisions_per_site_and_s_at_10_Pa": [5000.0, 4600.0, 4200.0], "log10_chance_per_collision": {"rev-vdW-DF2": [0.0, 0.0, 0.0], "r²SCAN+rVV10": [0.0, 0.0, 0.0], "optB88-vdW": [0.0, 0.0, 0.0], "RPBE": [-4.0, -4.3, -4.5], "range": [4.0, 4.3, 4.5], "range_without_RPBE": [0.0, 0.0, 0.0]}}}, "in_rev-vdW-DF2": {"apart": {"Rh(acac)(CO)2*": "Rh to 1 Al and 2 Rh; C to 1 Rh (×4); O to 1 Al", "Rh(CO)2*": "Rh to 2 Al and 2 Rh; C to 1 Rh (×2)", "acac*": "O to 1 Al; C to 1 Rh (×2); O to 1 Al and 1 Rh"}, "along_the_path": {"before": {"eV_against_the_top_on_the_structures_mesh": -0.23, "parting_Rh1–C10_Å": 2.24, "bonded": "Rh to 1 Al and 2 Rh; O to 1 Al; O to 1 Al and 1 Rh; C to 1 Rh"}, "top": {"eV_against_the_top_on_the_structures_mesh": 0.0, "parting_Rh1–C10_Å": 3.02, "bonded": "Rh to 1 Al and 2 Rh; O to 1 Al; O to 1 Al and 1 Rh; C to 1 Rh"}, "after": {"eV_against_the_top_on_the_structures_mesh": -0.07, "parting_Rh1–C10_Å": 3.8, "bonded": "Rh to 1 Al and 2 Rh; O to 1 Al and 1 Rh (×2); C to 1 Rh"}}, "at_the_top": {"bonds_to_the_slab_Å": {"Rh1–Al(s)": [2.46], "Rh1–Rh(s)": [2.71, 2.75], "O7–Al(s)": [1.93], "O15–Al(s)": [1.92], "O15–Rh(s)": [2.2], "C16–Rh(s)": [1.95]}, "own_bonds_Å": {"C2–C6": 1.49, "C6–O7": 1.3, "C6–C8": 1.4, "C8–C10": 1.41, "C10–C11": 1.49, "C10–O15": 1.3, "Rh1–C16": 2.09, "C16–O17": 1.18, "Rh1–C18": 1.87, "C18–O19": 1.16}, "bader_charge_e": -1.73, "bader_charges_e": {"Rh1": -0.19, "C2": 0.02, "C6": 0.7, "O7": -1.29, "C8": -0.03, "C10": 0.67, "C11": 0.02, "O15": -1.29, "C16": 0.71, "O17": -1.11, "C18": 0.9, "O19": -1.12}, "work_function_eV": {"clean": 5.02, "with_it": 4.38}, "d_band_centre_of_the_bonded_atoms_when_clean_eV": -1.62, "largest_move_of_a_slab_atom_Å": 0.25, "wavenumbers_cm-1": "44i 31 54 54 65 76 93 105 136 144 158 165 170 178 195 200 207 286 348 363 382 390 415 432 441 484 490 544 609 660 788 924 931 987 1003 1007 1008 1166 1279 1303 1347 1348 1389 1411 1412 1418 1458 1510 1774 1964 2924 2942 2977 2995 3052 3057 3119", "structure_Å": "Rh1 0.00 0.00 2.01; C2 4.01 2.21 3.82; H3 4.68 3.08 3.81; H4 3.76 1.94 4.85; H5 4.57 1.38 3.36; C6 2.81 2.50 2.99; O7 3.03 2.80 1.74; C8 1.51 2.48 3.53; H9 1.39 2.24 4.58; C10 0.37 2.89 2.81; C11 -0.94 3.17 3.46; H12 -1.76 2.81 2.82; H13 -1.06 4.26 3.55; H14 -1.01 2.72 4.45; O15 0.47 3.20 1.54; C16 2.07 -0.23 1.85; O17 2.72 -0.52 2.79; C18 -1.58 -0.34 2.95; O19 -2.50 -0.59 3.60; Al(s) -0.76 1.12 -0.05; Rh(s) 1.83 0.18 -0.04; Rh(s) -0.61 -1.53 -0.14; Al(s) 1.83 2.85 0.24; Rh(s) -0.76 3.84 -0.16"}}, "notes": ["Whatever has over nine atoms other than H is in a wider cell than the rest. Each energy is taken against its own cell's clean slab."], "run_times": ["a search for a fragment's poses with the learned potential PET-MAD (131 atoms): 3,112 s on 16 vCPUs (Intel Xeon).", "a search for a step's saddles with the learned potential PET-MAD (131 atoms): 2,206 s on 16 vCPUs (AMD EPYC).", "rev-vdW-DF2 search for a saddle and its ends in our DFT code, with the learned potential PET-MAD choosing the steps, 2 runs (131 atoms): 836 to 1,064 s each on 16 vCPUs (AMD EPYC).", "rev-vdW-DF2 relaxation of a slab in our DFT code (112 atoms): 67 s on 16 vCPUs (AMD EPYC).", "rev-vdW-DF2 single point on a slab in our DFT code, with a search for lower electronic states, 3 runs (112 to 131 atoms): 44 to 496 s each on 16 vCPUs (AMD EPYC).", "r²SCAN+rVV10 single point on a slab in our DFT code, with a search for lower electronic states, 2 runs (112 to 131 atoms): 207 to 259 s each on 16 vCPUs (AMD EPYC, Intel Xeon).", "optB88-vdW single point on a slab in our DFT code, with a search for lower electronic states, 2 runs (112 to 131 atoms): 58 to 90 s each on 16 vCPUs (AMD EPYC, Intel Xeon).", "RPBE single point on a slab in our DFT code, with a search for lower electronic states, 2 runs (112 to 131 atoms): 35 to 45 s each on 16 vCPUs (AMD EPYC).", "searches for saddles and their ends with a learned potential, and not DFT (131 atoms): 102 s on one shared H100.", "rev-vdW-DF2 force constants of an adsorbate by finite differences in our DFT code, 4 runs (131 atoms): 795 to 2,028 s each on 16 vCPUs (AMD EPYC, Intel Xeon)."]}